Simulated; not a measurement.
{"formula": "Ca2RuO4", "space_group": "Pbca", "property": "core-level binding energy in X-ray photoemission", "of": {"line": "Ca 2p3/2"}, "method": {"name": "HSE06 without the valence electrons' spin–orbit coupling, with a core electron taken out of one atom in a supercell of 112 atoms, and the valence electrons relaxed (ΔSCF)", "program": "dft", "known_error": "In our tests without moments, this calculation in HSE06 missed 25 measured lines of B to Ti by 0.45 eV on average, mostly on the low side."}, "notes": ["The spins were started in the crystal's antiferromagnetic order.", "Counted from the valence band's top, an energy tells as much of that top as of the atom's charge, and a spectrum that is counted from the Fermi level would lie higher.", "The energies are the calculation's own, with no measured line to set their scale. In the supercell, the DFT code's search for a lower state of the electrons was off. Satellites, vibrations and surfaces are left out.", "The remaining notes are on the crystal's structure and ground state.", "r²SCAN can choose the wrong magnetic order, or give one to a crystal that really has none."], "caution": "The crystal's structure or ground state is in some doubt; see the notes after the results.", "structure": {"cell": {"a": 5.355, "b": 5.73, "c": 11.631}, "sites": [["Ca", "8c", -0.0004, 0.0677, 0.3532], ["Ru", "4a", 0, 0, 0], ["O", "8c", 0.0754, 0.0247, 0.8357], ["O", "8c", 0.1897, 0.1965, 0.5295]], "relaxed_in": "r²SCAN", "starting_structure": "a measured one from the Crystallography Open Database"}, "values": {"binding_energy_from_the_valence_band_top_eV": 343.83, "counted_from": "the valence band's top"}, "ground_state": {"method": "r²SCAN", "program": "dft", "energy_above_hull_meV_per_atom": 21, "magnetic_order": "antiferromagnetic"}, "notes_on_the_results": {"notes": ["The same calculation in plain r²SCAN gives 347.27 eV. Part of that difference is the core's own, and alike in all of the element's crystals.", "The hole leaves the supercell charged. The DFT code adds 0.30 eV for its periodic images, with the electrons' permittivity of 5.4 to 6.6 that it gives in PBEsol+U.", "The remaining notes are on the crystal's structure and ground state.", "Without a U, the gap in r²SCAN of a compound with moments on an open d shell can be several times too narrow.", "The ground state leaves out spin–orbit coupling, which is strong on Ru, and can change or remove the moments, and with them the order and any gap."]}, "run_times": {"this_property": ["HSE06 single point (28 atoms, 24 k-points, spin-polarised): 85 s on 16 vCPUs (AMD EPYC).", "PBEsol+U DFPT permittivity and Born charges with their ground state (28 atoms, 100 k-points, 400-point k-mesh for the field's response in a reduced basis, spin-polarised): 8.8 min on 32 vCPUs (AMD EPYC).", "pydefect, image-charge correction: 1 s on 4 vCPUs (Intel Xeon).", "HSE06 ΔSCF core-level binding energy from a ground state and a core-hole run (112 atoms, 6 k-points, spin-polarised): 2.2 h on 32 vCPUs (Intel Xeon).", "r²SCAN single point (28 atoms, 24 k-points, spin-polarised): 38 s on 4 vCPUs (AMD EPYC).", "r²SCAN ΔSCF core-level binding energy from a ground state and a core-hole run (112 atoms, 6 k-points, spin-polarised): 7.8 min on 16 vCPUs (AMD EPYC).", "Together these used 76 vCPU-hours."]}}